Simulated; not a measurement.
{"formula": "Ti2ZnN", "space_group": "R-3m", "property": "core-level binding energy in X-ray photoemission", "of": {"line": "N 1s"}, "method": {"name": "HSE06 without the valence electrons' spin–orbit coupling, with a core electron lifted to the Fermi level on one atom in a supercell of 64 atoms, and the valence electrons relaxed (ΔSCF)", "program": "dft", "known_error": "In our tests without moments, this calculation in HSE06 missed 25 measured lines of B to Ti by 0.45 eV on average, mostly on the low side."}, "notes": ["The energies are the calculation's own, with no measured line to set their scale. In the supercell, the DFT code's search for a lower state of the electrons was off. Satellites, vibrations and surfaces are left out."], "structure": {"cell": {"a": 2.995, "c": 19.947}, "sites": [["Ti", "6c", 0, 0, 0.2237], ["Zn", "3a", 0, 0, 0], ["N", "3b", 0, 0, 0.5]], "relaxed_in": "r²SCAN", "starting_structure": "a calculated one from the Alexandria database"}, "values": {"binding_energy_from_the_fermi_level_eV": 397.19, "counted_from": "the Fermi level"}, "ground_state": {"method": "r²SCAN", "program": "dft", "energy_above_hull_meV_per_atom": 41, "magnetic_order": "none"}, "notes_on_the_results": {"notes": ["The same calculation in plain r²SCAN gives 397.44 eV. Part of that difference is the core's own, and alike in all of the element's crystals.", "The remaining notes are on the crystal's structure and ground state.", "The crystal lies 41 meV per atom above another structure of this formula, one from the Materials Project in space group Cmcm."]}, "run_times": {"this_property": ["HSE06 single point (4 atoms, 512 k-points): 10 s on 16 vCPUs (AMD EPYC).", "HSE06 ΔSCF core-level binding energy from a ground state and a spin-polarised core-hole run (64 atoms, 32 k-points): 60 min on 32 vCPUs (Intel Xeon).", "r²SCAN single point (4 atoms, 512 k-points): 4 s on 4 vCPUs (AMD EPYC).", "r²SCAN ΔSCF core-level binding energy from a ground state and a spin-polarised core-hole run (64 atoms, 32 k-points): 91 s on 16 vCPUs (AMD EPYC).", "Together these used 32 vCPU-hours."]}}